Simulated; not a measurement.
{"formula": "Ba4InTaO8", "space_group": "Cmmm", "property": "elastic stiffness", "method": {"name": "r²SCAN, from the stresses under strains of about 1% with the atoms relaxed, at 0 K", "program": "dft", "known_error": "In our tests of r²SCAN on semiconductors and insulators without moments, the bulk modulus was typically 6% from the measured one (167 crystals), and the shear modulus 4%, mostly too high (57)."}, "notes": ["The constants are the independent ones, in Voigt's notation, with x along a and y in the plane of a and b.", "The first three moduli are a polycrystal's, as Hill's means of Reuss's and Voigt's bounds, and they give the sound speeds and the Debye temperature. The hydrostatic bulk modulus is a single crystal's, in the limit of zero pressure. The minimum conductivity is Cahill's estimate of what vibrations alone would carry in the same solid fully disordered, at high temperature, and isn't the crystal's.", "An elastically stable crystal can still have unstable vibrations.", "The values leave out spin–orbit coupling.", "The remaining notes are on the crystal's structure and ground state.", "In a wide-gap oxide of Ti, V, Nb, Ta, Mo or W, the gap in r²SCAN is typically 0 to 15% below the measured edge of absorption, by our tests."], "structure": {"cell": {"a": 5.885, "b": 13.358, "c": 5.899}, "sites": [["Ba", "4i", 0, 0.3533, 0], ["Ba", "4j", 0, 0.1458, 0.5], ["In", "2a", 0, 0, 0], ["Ta", "2c", 0.5, 0, 0.5], ["O", "4i", 0, 0.1609, 0], ["O", "4j", 0, 0.3485, 0.5], ["O", "8o", 0.2612, 0, 0.2639]], "relaxed_in": "r²SCAN", "starting_structure": "a calculated one, made by putting other elements into a structure from the Materials Project or the Crystallography Open Database and relaxing it with the learned potential PET-OMat"}, "values": {"bulk_modulus_GPa": 111, "shear_modulus_GPa": 53.1, "young_modulus_GPa": 137, "poisson_ratio": 0.29, "elastically_stable": true, "elastic_constants_GPa": {"C11": 186, "C12": 75.5, "C13": 65.5, "C22": 191, "C23": 76.3, "C33": 186, "C44": 42.9, "C55": 65.5, "C66": 45.1}, "density_g_per_cm3": 6.97, "hydrostatic_bulk_modulus_GPa": 111, "bulk_modulus_bounds_GPa": [111, 111], "shear_modulus_bounds_GPa": [52.4, 53.8], "universal_anisotropy_index": 0.13, "bulk_over_shear_modulus": 2.09, "young_moduli_along_x_y_z_GPa": [148, 145, 148], "linear_compressibilities_along_x_y_z_per_TPa": [3.16, 2.73, 3.14], "longitudinal_sound_speed_km_per_s": 5.1, "transverse_sound_speed_km_per_s": 2.76, "mean_sound_speed_km_per_s": 3.08, "debye_temperature_K": 360, "minimum_lattice_thermal_conductivity_W_per_m_K": 0.91}, "ground_state": {"method": "r²SCAN", "program": "dft", "energy_above_hull_meV_per_atom": 0, "magnetic_order": "none"}, "run_times": {"this_property": ["r²SCAN relaxation in a fixed cell for the elastic constants, 7 runs (14 atoms, 96 k-points): from 8 s (1 step) to 20 s (6 steps) on 16 vCPUs (AMD EPYC), summing to 1.7 min."]}}